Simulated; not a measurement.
{"formula": "InGaSn2", "space_group": "P4/mmm", "property": "Bader charges", "method": {"name": "r²SCAN, with Bader's analysis of the density", "program": "our DFT code", "known_error": "In our tests on over 100 crystals, our DFT code's and VASP's mean charges of an element differed by 0.01 e in the median, and by about 0.3 e at most, in perchlorates, where our DFT code's match a calculation with all the electrons."}, "notes": ["A Bader charge is not an oxidation state: in a salt it's usually smaller, and in an alloy it also counts how the atoms share the space.", "Our own script averages the atoms' charges, and gives any maximum of the density on a bond between two like atoms of a non-metal or metalloid to those atoms.", "Electrons between the atoms, as in an electride, count as an atom's unless the density has a maximum there.", "The values leave out spin–orbit coupling.", "The remaining notes are on the crystal's structure and ground state.", "r²SCAN puts grey tin, the reference for Sn, about 0.1 eV per atom too far below white tin, the metal (against the real difference in Mehl et al., arXiv:2010.07168). So a metal's formation energy can be about 0.1 eV too high for each Sn atom, as our fit to measured intermetallics also finds, with a wide scatter. That changes its energy above the hull only where elemental Sn is a competing phase."], "structure": {"cell": {"a": 4.557, "c": 4.825}, "sites": [["In", "1a", 0, 0, 0], ["Ga", "1c", 0.5, 0.5, 0], ["Sn", "2e", 0, 0.5, 0.5]], "relaxed_in": "r²SCAN", "starting_structure": "a calculated one from the Alexandria database"}, "values": {"mean_charges_e": {"In": 0.14, "Ga": -0.05, "Sn": -0.05}, "mean_basin_volumes_Å3": {"In": 24.4, "Ga": 22.1, "Sn": 26.9}}, "ground_state": {"method": "r²SCAN", "program": "our DFT code", "energy_above_hull_meV_per_atom": 184, "magnetic_order": "none"}, "run_times": {"this_property": ["Our DFT code, r²SCAN single point with Bader charges (4 atoms, 2,178 k-points): 26 s on 4 vCPUs (Intel Xeon)."]}}